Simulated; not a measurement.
{"formula": "Mg3WRh4", "space_group": "P4/mmm", "property": "relaxed structure and formation energy", "method": {"name": "r²SCAN", "program": "dft", "known_error": "On alloys and other crystals with few anions or none in our tests, it missed measured formation enthalpies by 0.05 eV per atom and volumes by 1.5% on average. Its competing phases and elements may have used any of our builds. Put on one zero, their energies agreed within 0.13 meV per atom in nine of ten, but about one magnetic run in fifty ended in another state."}, "notes": ["A learned potential took the relaxation's first steps, and DFT finished it. No distortion of lower symmetry was looked for, except any that an order of spins or orbitals brings, so the crystal may be unstable against one.", "The values with spin–orbit coupling rest on a further run, with no atom moved. All the others leave it out.", "The hull is built from a list of measured and predicted phases of these elements, in the same method. Most of those were relaxed by a learned potential and then loosely by DFT, which in a few left the potential's cell as it was.", "In our tests the cohesive energies of 22 transition metals missed by 0.4 eV per atom on average, and a compound carries its elements' errors in proportion.", "The states at the Fermi level are averaged over about 0.1 eV.", "A label such as Mg1 counts that element's sites, in the structure's order.", "The formation energy is relative to hcp Mg, bcc W and fcc Rh."], "structure": {"cell": {"a": 3.009, "c": 12.941}, "sites": [["Mg", "1a", 0, 0, 0], ["Mg", "2g", 0, 0, 0.2419], ["W", "1b", 0, 0, 0.5], ["Rh", "2h", 0.5, 0.5, 0.1223], ["Rh", "2h", 0.5, 0.5, 0.3735]], "relaxed_in": "r²SCAN", "before_relaxation": {"source": "a calculated one from the Alexandria database", "space_group": "P4/mmm", "cell": {"a": 3.011, "c": 13.267}, "sites": [["Mg", "1a", 0, 0, 0], ["Mg", "2g", 0, 0, 0.242], ["W", "1b", 0, 0, 0.5], ["Rh", "2h", 0.5, 0.5, 0.1227], ["Rh", "2h", 0.5, 0.5, 0.3726]]}}, "values": {"formation_energy_eV_per_atom": -0.377, "energy_above_hull_meV_per_atom": 99, "cohesive_energy_eV_per_atom": 4.73, "band_gap_eV": 0.0, "states_at_fermi_level_per_eV_per_atom": 0.54, "unenhanced_sommerfeld_coefficient_mJ_per_K2_per_mol_of_atoms": 1.26, "density_g_per_cm3": 9.48, "volume_Å3_per_atom": 14.64, "magnetic_order": "none", "formation_energy_with_spin_orbit_eV_per_atom": -0.371, "band_gap_with_spin_orbit_eV": 0.0, "states_at_fermi_level_with_spin_orbit_per_eV_per_atom": 0.54, "dimensions_of_bonding": 3, "is_polar": false, "nearest_neighbours_Å": {"Mg–Rh": 2.63, "W–Rh": 2.68}, "neighbours": {"Mg1": "8 Rh at 2.65 Å and 4 Mg at 3.01 Å", "Mg2": "8 Rh (4 at 2.63 and 4 at 2.73 Å) and 4 Mg at 3.01 Å", "W": "8 Rh at 2.68 Å and 4 W at 3.01 Å", "Rh1": "8 Mg (4 at 2.63 and 4 at 2.65 Å) and 4 Rh at 3.01 Å", "Rh2": "4 W at 2.68 Å, 4 Mg at 2.73 Å and 4 Rh at 3.01 Å"}, "shortest_distances_of_other_pairs_Å": {"Mg–W": 3.34}, "lowest_mixture_of_other_formulas": [{"formula": "Mg5WRh6", "space_group": "Immm", "share_of_atoms": 0.9, "formation_energy_eV_per_atom": -0.507, "structure_is_by_analogy": true}, {"formula": "WRh2", "space_group": "Pnma", "share_of_atoms": 0.075, "formation_energy_eV_per_atom": -0.264, "structure_is_from": "Alexandria"}, {"formula": "W", "share_of_atoms": 0.025}], "energy_above_that_mixture_meV_per_atom": 99}, "notes_on_the_results": {"notes": ["Another structure of this formula, one built by analogy with a form of Mg₃Rh₄As, in space group I4/mmm, lies 90 meV per atom below the crystal. That structure has a formation energy of −0.467 eV per atom and 14.7 Å³ per atom, and is listed with 8 atoms in its primitive cell. On its own mesh of k-points, that structure's gap is zero in r²SCAN.", "No lower state came from starting with parallel or opposed spins."]}, "run_times": {"relaxation_and_ground_state": ["The learned potential PET-MAD, first guess at the structure, which DFT may not use (8 atoms): 12 s on 4 vCPUs (AMD EPYC).", "r²SCAN single point, 9 runs: from 10 s (8 atoms, 256 k-points, light settings) to 24 s (16 atoms, 128 k-points, spin-polarised, light settings) on 4 vCPUs (Intel Xeon), summing to 2.6 min.", "r²SCAN single point (16 atoms, 128 k-points, spin-polarised, light settings): 15 s on 16 vCPUs (Intel Xeon).", "r²SCAN relaxation (8 atoms, 288 k-points, 5 steps): 17 s on 4 vCPUs (Intel Xeon).", "r²SCAN single point with band energies (8 atoms, 507 k-points, bands at 198 k-points): 14 s on 16 vCPUs (Intel Xeon).", "r²SCAN single point with density of states (8 atoms, 200 k-points, 1,600-point k-mesh for the density of states): 21 s on 4 vCPUs (Intel Xeon).", "r²SCAN+SOC single point with density of states (8 atoms, 200 k-points, 1,600-point k-mesh for the density of states): 26 s on 16 vCPUs (Intel Xeon).", "Together these used 28 vCPU-minutes."]}}